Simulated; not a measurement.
{"formula": "RbTe3O6F", "space_group": "R-3", "property": "electric field gradients and quadrupole couplings", "method": {"name": "r²SCAN", "program": "dft", "known_error": "In our tests on 74 crystals, 83 quadrupole couplings of various elements lay typically 10% from the measured ones, and within 25% four times in five, though small ones can be far off."}, "notes": ["The gradients are for atoms at rest. Vzz is the tensor's principal value of largest size. A coupling is the size of eQVzz/h, for the isotope's tabulated quadrupole moment Q (Stone, IAEA, INDC(NDS)-0833, 2021). A site's number counts its element's sites in the structure's order.", "Spin–orbit coupling is left out, which can move the gradients at and beside Te. In our tests it moved some heavy elements' by next to nothing, and Bi's in Bi₂Se₃ by over half.", "The remaining notes are on the crystal's structure and ground state.", "The gap in r²SCAN is typically 20 to 30% too narrow, by our tests."], "structure": {"cell": {"a": 9.496, "c": 14.714}, "sites": [["Rb", "6c", 0, 0, 0.1529], ["Te", "18f", 0.0166, 0.2646, 0.6305], ["O", "18f", 0.0309, 0.4732, 0.6234], ["O", "18f", 0.0347, 0.5701, 0.9237], ["F", "6c", 0, 0, 0.3456]], "relaxed_in": "r²SCAN", "starting_structure": "a guess, made by putting other elements into another crystal's structure, and relaxing or resizing it with learned potentials"}, "values": {"sites": {"Rb": {"Vzz_1e21_V_per_m2": -1.49, "asymmetry": 0.0, "Vzz_axis": "along c (towards a neighbouring F)", "isotope": "87Rb", "quadrupole_coupling_size_MHz": 4.8, "highest_NQR_line_MHz": 2.4}, "Te": {"Vzz_1e21_V_per_m2": -53.2, "asymmetry": 0.13}, "O1": {"Vzz_1e21_V_per_m2": 11.8, "asymmetry": 0.39, "isotope": "17O", "quadrupole_coupling_size_MHz": 7.28, "highest_NQR_line_MHz": 2.12}, "O2": {"Vzz_1e21_V_per_m2": 11.8, "asymmetry": 0.47, "isotope": "17O", "quadrupole_coupling_size_MHz": 7.29, "highest_NQR_line_MHz": 2.1}, "F": {"Vzz_1e21_V_per_m2": -5.65, "asymmetry": 0.0}}}, "ground_state": {"method": "r²SCAN", "program": "dft", "energy_above_hull_meV_per_atom": 0, "magnetic_order": "none"}, "run_times": {"this_property": ["r²SCAN single point with electric field gradients (22 atoms, 108 k-points): 7 s on 16 vCPUs (Intel Xeon)."]}}